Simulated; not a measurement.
{"formula": "Mo2Ni5Ir2", "space_group": "P-1", "property": "Bader charges", "method": {"name": "r²SCAN, with Bader's analysis of the density", "program": "our DFT code", "known_error": "In our tests on over 100 crystals, our DFT code's and VASP's mean charges of an element differed by 0.01 e in the median, and by about 0.3 e at most, in perchlorates, where our DFT code's match a calculation with all the electrons."}, "notes": ["Sites are numbered by element in the order of the structure's list, and are given only where an element's atoms differ by 0.05 e or more.", "A Bader charge is not an oxidation state: in a salt it's usually smaller, and in an alloy it also counts how the atoms share the space.", "Our own script averages the atoms' charges, and gives any maximum of the density on a bond between two like atoms of a non-metal or metalloid to those atoms.", "Electrons between the atoms, as in an electride, count as an atom's unless the density has a maximum there.", "The values leave out spin–orbit coupling."], "structure": {"cell": {"a": 4.467, "b": 4.545, "c": 5.817, "alpha": 83.21, "beta": 75.09, "gamma": 80.28}, "sites": [["Mo", "2i", 0.4371, 0.8823, 0.237], ["Ni", "1a", 0, 0, 0], ["Ni", "2i", 0.1032, 0.2275, 0.559], ["Ni", "2i", 0.2188, 0.4389, 0.1085], ["Ir", "2i", 0.328, 0.6771, 0.6767]], "relaxed_in": "r²SCAN", "starting_structure": "a calculated one from the Alexandria database"}, "values": {"mean_charges_e": {"Mo": 0.86, "Ni": -0.07, "Ir": -0.69}, "charges_of_unlike_sites_e": {"Ni1": -0.16, "Ni2": -0.05, "Ni3": -0.04}, "mean_basin_volumes_Å3": {"Mo": 12.7, "Ni": 10.8, "Ir": 16.3}}, "ground_state": {"method": "r²SCAN", "program": "our DFT code", "energy_above_hull_meV_per_atom": 89, "magnetic_order": "none"}, "run_times": {"this_property": ["Our DFT code, r²SCAN single point with Bader charges (9 atoms, 847 k-points): 65 s on 16 vCPUs (Intel Xeon)."]}}